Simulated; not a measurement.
{"formula": "Mn3Pt5", "space_group": "Cmmm", "property": "relaxed structure and formation energy", "method": {"name": "r²SCAN", "program": "our DFT code", "known_error": "On magnetic metals in our tests, it missed measured formation enthalpies by 0.08 eV per atom and volumes by 2% on average. Its competing phases and elements may have used one too. Put on one zero, their energies agreed within 0.13 meV per atom in nine of ten, but about one magnetic run in fifty ended in another state."}, "notes": ["A learned potential took the relaxation's first steps, and DFT finished it. No distortion of lower symmetry was looked for, except any that an order of spins or orbitals brings, so the crystal may be unstable against one.", "The values with spin–orbit coupling rest on a further run, with no atom moved and the spins started along c. All the others leave it out. In our tests on six compounds, our DFT code and VASP differed by 0.01 eV per atom on average in the coupling's effect on the formation energy.", "The hull is built from a list of measured and predicted phases of these elements, in the same method. Most of those were relaxed by a learned potential and then loosely by DFT, which in a few left the potential's cell as it was.", "In our tests the cohesive energies of 22 transition metals missed by 0.4 eV per atom on average, and a compound carries its elements' errors in proportion.", "The states at the Fermi level are averaged over about 0.1 eV.", "A label such as Mn1 counts that element's sites, in the structure's order.", "The formation energy is relative to antiferromagnetic δ-Mn (lower in r²SCAN than its usual form) and fcc Pt.", "Our list of phases has no other structure of this formula, so none was compared.", "r²SCAN can give a metal moments that are too large, or that the real one lacks, and can choose the wrong order.", "r²SCAN's large moments on Mn made several metals' volumes over 5% too large in our tests."], "structure": {"cell": {"a": 7.647, "b": 7.881, "c": 3.942}, "sites": [["Mn", "2a", 0, 0, 0], ["Mn", "4j", 0, 0.2608, 0.5], ["Pt", "2b", 0.5, 0, 0], ["Pt", "4e", 0.25, 0.25, 0], ["Pt", "4h", 0.2366, 0, 0.5]], "relaxed_in": "r²SCAN", "before_relaxation": {"source": "a calculated one from the Open Quantum Materials Database", "space_group": "Cmmm", "cell": {"a": 7.514, "b": 8.04, "c": 4.004}, "sites": [["Mn", "2a", 0, 0, 0], ["Mn", "4j", 0, 0.2702, 0.5], ["Pt", "2b", 0.5, 0, 0], ["Pt", "4e", 0.25, 0.25, 0], ["Pt", "4h", 0.2284, 0, 0.5]]}}, "values": {"formation_energy_eV_per_atom": -0.642, "energy_above_hull_meV_per_atom": 0, "cohesive_energy_eV_per_atom": 5.4, "band_gap_eV": 0.0, "states_at_fermi_level_per_eV_per_atom": 0.43, "unenhanced_sommerfeld_coefficient_mJ_per_K2_per_mol_of_atoms": 1.02, "density_g_per_cm3": 15.94, "volume_Å3_per_atom": 14.85, "magnetic_order": "ferrimagnetic", "kind_of_order_is_decided_in_this_method": true, "net_moment_μB_per_formula_unit": 4.33, "formation_energy_with_spin_orbit_eV_per_atom": -0.618, "band_gap_with_spin_orbit_eV": 0.0, "states_at_fermi_level_with_spin_orbit_per_eV_per_atom": 0.44, "dimensions_of_bonding": 3, "is_polar": false, "nearest_neighbours_Å": {"Mn–Pt": 2.68}, "neighbours": {"Mn1": "8 Pt (4 at 2.68 and 4 at 2.75 Å) and 4 Mn at 2.85 Å [cuboctahedron]", "Mn2": "10 Pt at 2.73 to 2.76 Å and 2 Mn at 2.85 Å [cuboctahedron]", "Pt1": "4 Mn at 2.73 Å and 8 Pt (4 at 2.75 and 4 at 2.82 Å) [cuboctahedron]", "Pt2": "6 Mn at 2.75 Å and 6 Pt (2 at 2.75 and 4 at 2.79 Å) [cuboctahedron]", "Pt3": "6 Mn (2 at 2.68, 2 at 2.74 and 2 at 2.76 Å) and 6 Pt (4 at 2.79 and 2 at 2.82 Å) [cuboctahedron]"}, "lowest_mixture_of_other_formulas": [{"formula": "MnPt3", "space_group": "Pm-3m", "share_of_atoms": 0.5, "formation_energy_eV_per_atom": -0.515, "structure_is_from": "the Materials Project"}, {"formula": "MnPt", "space_group": "P4/mmm", "share_of_atoms": 0.5, "formation_energy_eV_per_atom": -0.76, "structure_is_from": "the Materials Project"}], "energy_above_that_mixture_meV_per_atom": -4}, "notes_on_the_results": {"notes": ["The relaxed crystal is itself among the listed phases, one built by analogy with a form of Mn₃Pd₅."]}, "run_times": {"relaxation_and_ground_state": ["The learned potential PET-OMat, first guess at the structure, which DFT may not use (8 atoms): 10 s on 4 vCPUs (AMD EPYC).", "Our DFT code, r²SCAN single point, 13 runs (spin-polarised): from 11 s (8 atoms, 72 k-points) to 1.7 min (16 atoms, 192 k-points, light settings) on 4 vCPUs, summing to 8.2 min.", "Our DFT code, r²SCAN single point, 7 runs (spin-polarised): from 10 s (16 atoms, 160 k-points, light settings) to 19 s (16 atoms, 150 k-points, light settings) on 16 vCPUs (AMD EPYC), summing to 1.7 min.", "Our DFT code, r²SCAN relaxation, 2 runs (8 atoms, spin-polarised): 36 s (300 k-points, 5 steps) and 37 s (800 k-points, 4 steps) on 4 vCPUs.", "Our DFT code, r²SCAN relaxation, 2 runs (spin-polarised, 5 steps): 13 s (8 atoms, 300 k-points) and 33 s (16 atoms, 168 k-points) on 16 vCPUs (AMD EPYC).", "Our DFT code, r²SCAN single point with band energies (8 atoms, 800 k-points, bands at 283 k-points, spin-polarised): 22 s on 16 vCPUs (AMD EPYC).", "Our DFT code, r²SCAN single point with density of states (8 atoms, 192 k-points, 1,536-point k-mesh for the density of states, spin-polarised): 14 s on 16 vCPUs (AMD EPYC).", "Our DFT code, r²SCAN+SOC single point with density of states (8 atoms, 192 k-points, 1,536-point k-mesh for the density of states): 1.9 min on 16 vCPUs (AMD EPYC).", "Together these used 2.0 vCPU-hours."]}}